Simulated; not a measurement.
{"material": "Ti(0001) on LiYF₄(112) (scheelite structure)", "family": "metal films on oxides and halides", "design": {"metal": "Ti(0001)", "substrate": "LiYF4(112)"}, "interface": "Ti(0001) on LiYF₄(112) (scheelite structure)", "metal_structure": "hcp", "model": "A clean film on a clean face, at 0 K. It is strained to a common cell with at least six of its atoms to a layer, and never to a smaller one or a multiple of that, even where the two lattices match, so it usually meets the face at many different sites. The work of adhesion is the work to part them, or twice the metal's surface energy if that is less. The contact angle follows from it by the Young–Dupré equation.", "method": "r²SCAN+rVV10 with PAW at 450 eV, in the DFT code. The learned potential PET-MAD searched for the face's reconstruction and the film's placing, and DFT relaxed the lowest that it found, with the ceramic's lower half held and the film's outer layers rigid. There is no dipole correction. Each material's crystal and surface energy, and an insulator's band edges, were calculated once beforehand, and aren't among this design's timed runs.", "check_against_measurements": {"summary": "The work of adhesion was compared with published wetting, mostly read at second hand (Harding 1970, Ogino 1973, Li 1992, Gladkikh 2015, and others). Nearly all is of liquid drops, whose works were divided by 0.78, the median ratio of the liquids' measured tensions to the calculated surface energies. On 46 pairs, changes were 0.73 J/m² off, against 0.84 for predicting none, but changes of substrate alone were no better than predicting none, and Fe, Co and Ni on silica came out about 1 J/m² too low. So the least change is supported only for a change of metal. A single contact angle, fitted to all pairs, does better, at 0.60. Pairs that reacted in the laboratory were left out, though some are allowed here, such as Ti on MgO. The angle was not scored, and the height and the barrier are unchecked. Three pairs that were found later, on Y₂O₃ and BaTiO₃, were missed by 0.4 to 0.6 J/m², and leave those figures nearly as they are. Only 16 of the listed crystals were compared, so the rest are unchecked, as are films of Sb, Bi and compounds.", "properties": {"work of adhesion": {"bar": "missed, with an error in a change of 0.73 J/m² where at most 0.45 was allowed, and 73% of signs right where 80% were needed", "least_change_taken_as_resolved": "0.8 J/m²"}}, "failed": {"a work of adhesion's change between two substrates": "an error in a change of 0.68 J/m², against a bar of 0.45 and 0.60 for predicting no change"}}, "known_limit": "The work to part is the strained film's, while the metal's surface energy is the unstrained one. The contact angle, the cap on the work of adhesion and any interface energy therefore mix the two, and may be biased where the strain changes the film's area by over 5%, as it does in this cell. The size of that bias wasn't calculated.", "work_of_adhesion_J_per_m2": 1.17, "work_to_part_J_per_m2": 1.17, "work_to_part_before_sides_relax_J_per_m2": 1.79, "work_to_part_by_PET_MAD_J_per_m2": 1.1, "given_back_as_sides_relax_J_per_m2": {"film": 0.13, "ceramic": 0.5}, "contact_angle_degrees": 121, "metal_surface_energy_J_per_m2": 2.4, "ceramic_surface_energy_mean_of_both_faces_J_per_m2": 0.75, "first_layer_above_highest_ceramic_atom_angstrom": 1.52, "first_layer_to_nearest_ceramic_atom": {"Ti–F": {"least_angstrom": 2.0, "mean_angstrom": 2.59, "film_atoms": 14, "film_atoms_near_the_least": 8, "near_means_within_angstrom": 0.35}, "Ti–Li": {"least_angstrom": 3.09, "mean_angstrom": 3.61, "film_atoms": 14, "film_atoms_near_the_least": 6, "near_means_within_angstrom": 0.35}, "Ti–Y": {"least_angstrom": 3.23, "mean_angstrom": 3.56, "film_atoms": 14, "film_atoms_near_the_least": 8, "near_means_within_angstrom": 0.35}}, "in_the_top_angstrom_of_a_cell_of_the_bare_face": "4 F", "area_angstrom2": 93.8, "film_principal_strains": [-0.0368, -0.0627], "angle_as_laid_between_film_shortest_in_plane_bond_and_face_shortest_repeat_degrees": 10.6, "k_mesh": [4, 2, 1], "electron_barrier_with_HSE06_edges_eV": 3.13, "ceramic_HSE06_gap_on_its_mesh_eV": 10.41, "barrier_range_over_the_middle_atoms_eV": 0.59, "barrier_definition": "The bulk's HSE06 conduction edge, lined up on the electrostatic potential at the slab's middle atoms, less the slab's r²SCAN+rVV10 Fermi level. The range is the span of those atoms' line-ups. That span is between single sites of a thin, relaxed slab, and isn't the mean's error. In 173 test designs the innermost atoms alone moved the mean by at most about 0.25 eV.", "bulk_HSE06_and_r2SCAN_edges_seconds_on_16_CPUs": 134, "crystals": ["LiYF₄ is indexed in I41/a, with a = 5.135 Å, c = 10.692 Å, as DFT relaxed it. It started from the Crystallography Open Database's entry 2001129, which PET-MAD relaxed first."], "structure_relaxed_by_PET_MAD": {"cell_angstrom": [[-7.261, 0.0, 0.0], [0.0, -12.925, 0.0], [0.0, 0.0, 28.468]], "elements": ["F", "F", "F", "F", "F", "F", "F", "F", "Li", "Li", "Li", "Li", "Y", "Y", "Y", "Y", "F", "F", "F", "F", "F", "F", "F", "F", "F", "F", "F", "F", "F", "F", "F", "F", "Li", "Li", "Li", "Li", "Y", "Y", "Y", "Y", "F", "F", "F", "F", "F", "F", "F", "F", "F", "F", "F", "F", "F", "F", "F", "F", "Li", "Li", "Li", "Li", "Y", "Y", "Y", "Y", "F", "F", "F", "F", "F", "F", "F", "F", "Ti", "Ti", "Ti", "Ti", "Ti", "Ti", "Ti", "Ti", "Ti", "Ti", "Ti", "Ti", "Ti", "Ti", "Ti", "Ti", "Ti", "Ti", "Ti", "Ti", "Ti", "Ti", "Ti", "Ti", "Ti", "Ti", "Ti", "Ti", "Ti", "Ti", "Ti", "Ti", "Ti", "Ti", "Ti", "Ti", "Ti", "Ti", "Ti", "Ti", "Ti", "Ti", "Ti", "Ti", "Ti", "Ti", "Ti", "Ti", "Ti", "Ti", "Ti", "Ti", "Ti", "Ti", "Ti", "Ti"], "positions_angstrom": [[-1.198, -5.653, 5.5], [-1.198, -12.116, 5.5], [-5.635, -5.433, 5.938], [-5.635, -11.895, 5.938], [-3.721, -1.295, 5.834], [-3.721, -7.757, 5.834], [-7.106, -1.952, 6.214], [-7.106, -8.415, 6.214], [-5.363, -0.77, 6.499], [-5.363, -7.232, 6.499], [-3.734, -4.193, 6.659], [-3.734, -10.655, 6.659], [-1.832, -0.933, 6.69], [-1.832, -7.395, 6.69], [-7.234, -4.217, 6.705], [-7.234, -10.68, 6.705], [-2.033, -3.234, 6.669], [-2.033, -9.696, 6.669], [-5.236, -3.502, 7.533], [-5.236, -9.964, 7.533], [-3.098, -5.683, 7.56], [-3.098, -12.146, 7.56], [-0.351, -6.054, 7.892], [-0.351, -12.516, 7.892], [-5.026, -1.01, 8.483], [-5.026, -7.472, 8.483], [-2.23, -1.293, 8.842], [-2.23, -7.755, 8.842], [-0.229, -3.393, 8.804], [-0.229, -9.855, 8.804], [-3.422, -3.844, 9.544], [-3.422, -10.306, 9.544], [-1.815, -2.888, 9.684], [-1.815, -9.35, 9.684], [0.0, -6.119, 9.683], [0.0, -12.582, 9.683], [-5.446, -2.888, 9.684], [-5.446, -9.35, 9.684], [-3.631, -6.119, 9.683], [-3.631, -12.582, 9.683], [-5.656, -5.147, 9.891], [-5.652, -11.622, 9.862], [-1.635, -5.836, 10.712], [-1.56, -11.95, 10.503], [-6.798, -1.216, 10.655], [-6.77, -7.738, 10.605], [-4.041, -1.527, 10.834], [-4.01, -8.01, 10.857], [-1.232, -3.223, 11.58], [-1.501, -9.349, 11.665], [-5.812, -3.292, 11.978], [-5.986, -9.894, 11.909], [-3.843, -5.444, 11.975], [-3.882, -11.862, 11.887], [-7.015, -5.883, 12.647], [-7.111, -12.231, 13.096], [-5.382, -4.904, 12.902], [-5.358, -11.41, 12.924], [-3.582, -1.536, 12.568], [-3.278, -8.386, 12.464], [-1.87, -4.965, 12.817], [-1.881, -11.398, 12.644], [-7.222, -1.731, 12.764], [-7.066, -8.134, 12.776], [-1.92, -0.735, 12.429], [-1.92, -7.288, 13.312], [-5.175, -0.943, 13.339], [-4.887, -7.909, 13.361], [-3.1, -3.075, 13.438], [-3.139, -9.846, 13.647], [-0.564, -3.492, 14.181], [-0.63, -9.967, 14.068], [-9.206, -7.178, 15.47], [-6.654, -6.474, 16.016], [-11.126, -5.532, 16.025], [-9.718, -10.184, 15.621], [-7.099, -9.139, 15.937], [-11.926, -8.19, 15.32], [-9.891, -12.818, 15.973], [-7.356, -12.009, 15.338], [-12.17, -11.049, 16.09], [-10.612, -15.776, 15.398], [-7.865, -14.565, 16.06], [-5.233, -13.794, 15.344], [-8.55, -17.512, 15.992], [-5.834, -16.494, 15.972], [-10.072, -8.675, 17.943], [-7.541, -7.766, 18.292], [-12.137, -6.873, 18.131], [-10.588, -11.407, 18.256], [-7.999, -10.597, 17.988], [-5.416, -9.546, 18.204], [-11.088, -14.229, 18.02], [-8.495, -13.228, 18.334], [-5.955, -12.457, 18.041], [-11.511, -16.972, 18.216], [-9.015, -15.991, 18.164], [-6.366, -15.113, 18.258], [-9.458, -5.938, 18.23], [-6.866, -17.828, 18.241], [-9.081, -7.352, 20.655], [-6.487, -6.429, 20.655], [-11.155, -5.506, 20.655], [-9.599, -10.122, 20.655], [-7.006, -9.199, 20.655], [-11.674, -8.276, 20.655], [-10.118, -12.892, 20.655], [-7.525, -11.968, 20.655], [-12.193, -11.045, 20.655], [-10.637, -15.661, 20.655], [-8.043, -14.738, 20.655], [-5.45, -13.815, 20.655], [-8.562, -17.508, 20.655], [-5.969, -16.584, 20.655], [-10.118, -8.583, 22.968], [-7.525, -7.66, 22.968], [-12.193, -6.737, 22.968], [-10.637, -11.353, 22.968], [-8.044, -10.43, 22.968], [-5.45, -9.506, 22.968], [-11.155, -14.122, 22.968], [-8.562, -13.199, 22.968], [-5.969, -12.276, 22.968], [-11.674, -16.892, 22.968], [-9.081, -15.969, 22.968], [-6.488, -15.046, 22.968], [-9.599, -5.814, 22.968], [-7.006, -17.815, 22.968]]}, "structure_relaxed_by_DFT": {"cell_angstrom": [[-7.261, 0.0, 0.0], [0.0, -12.925, 0.0], [0.0, 0.0, 28.468]], "elements": ["F", "F", "F", "F", "F", "F", "F", "F", "Li", "Li", "Li", "Li", "Y", "Y", "Y", "Y", "F", "F", "F", "F", "F", "F", "F", "F", "F", "F", "F", "F", "F", "F", "F", "F", "Li", "Li", "Li", "Li", "Y", "Y", "Y", "Y", "F", "F", "F", "F", "F", "F", "F", "F", "F", "F", "F", "F", "F", "F", "F", "F", "Li", "Li", "Li", "Li", "Y", "Y", "Y", "Y", "F", "F", "F", "F", "F", "F", "F", "F", "Ti", "Ti", "Ti", "Ti", "Ti", "Ti", "Ti", "Ti", "Ti", "Ti", "Ti", "Ti", "Ti", "Ti", "Ti", "Ti", "Ti", "Ti", "Ti", "Ti", "Ti", "Ti", "Ti", "Ti", "Ti", "Ti", "Ti", "Ti", "Ti", "Ti", "Ti", "Ti", "Ti", "Ti", "Ti", "Ti", "Ti", "Ti", "Ti", "Ti", "Ti", "Ti", "Ti", "Ti", "Ti", "Ti", "Ti", "Ti", "Ti", "Ti", "Ti", "Ti", "Ti", "Ti", "Ti", "Ti"], "positions_angstrom": [[-1.198, -5.653, 5.5], [-1.198, -12.116, 5.5], [-5.635, -5.433, 5.938], [-5.635, -11.895, 5.938], [-3.721, -1.295, 5.834], [-3.721, -7.757, 5.834], [-7.106, -1.952, 6.214], [-7.106, -8.415, 6.214], [-5.363, -0.77, 6.499], [-5.363, -7.232, 6.499], [-3.734, -4.193, 6.659], [-3.734, -10.655, 6.659], [-1.832, -0.933, 6.69], [-1.832, -7.395, 6.69], [-7.234, -4.217, 6.705], [-7.234, -10.68, 6.705], [-2.033, -3.234, 6.669], [-2.033, -9.696, 6.669], [-5.236, -3.502, 7.533], [-5.236, -9.964, 7.533], [-3.098, -5.683, 7.56], [-3.098, -12.146, 7.56], [-0.351, -6.054, 7.892], [-0.351, -12.516, 7.892], [-5.026, -1.01, 8.483], [-5.026, -7.472, 8.483], [-2.23, -1.293, 8.842], [-2.23, -7.755, 8.842], [-0.229, -3.393, 8.804], [-0.229, -9.855, 8.804], [-3.422, -3.844, 9.544], [-3.422, -10.306, 9.544], [-1.815, -2.888, 9.684], [-1.815, -9.35, 9.684], [0.0, -6.119, 9.683], [0.0, -12.582, 9.683], [-5.446, -2.888, 9.684], [-5.446, -9.35, 9.684], [-3.631, -6.119, 9.683], [-3.631, -12.582, 9.683], [-5.651, -5.144, 9.825], [-5.653, -11.62, 9.784], [-1.634, -5.818, 10.63], [-1.568, -11.914, 10.437], [-6.79, -1.217, 10.603], [-6.762, -7.742, 10.554], [-4.03, -1.531, 10.806], [-3.99, -8.018, 10.821], [-1.205, -3.229, 11.534], [-1.486, -9.36, 11.61], [-5.818, -3.289, 11.922], [-5.977, -9.887, 11.849], [-3.82, -5.449, 11.908], [-3.906, -11.847, 11.816], [-6.999, -5.878, 12.509], [-7.139, -12.184, 13.052], [-5.376, -4.908, 12.836], [-5.381, -11.395, 12.877], [-3.57, -1.508, 12.562], [-3.252, -8.346, 12.457], [-1.834, -4.97, 12.788], [-1.923, -11.372, 12.608], [-7.241, -1.716, 12.756], [-7.032, -8.118, 12.767], [-1.915, -0.7, 12.308], [-1.89, -7.295, 13.254], [-5.197, -0.9, 13.256], [-4.867, -7.865, 13.3], [-3.068, -3.082, 13.363], [-3.205, -9.837, 13.606], [-0.54, -3.504, 14.178], [-0.711, -9.897, 14.044], [-9.141, -7.16, 15.456], [-6.609, -6.503, 15.95], [-11.133, -5.515, 15.961], [-9.64, -10.197, 15.588], [-7.014, -9.176, 15.877], [-11.806, -8.218, 15.277], [-9.876, -12.834, 15.905], [-7.338, -12.027, 15.241], [-12.162, -11.007, 16.024], [-10.608, -15.784, 15.33], [-7.82, -14.55, 15.996], [-5.226, -13.802, 15.304], [-8.506, -17.531, 15.943], [-5.819, -16.472, 15.867], [-10.094, -8.703, 17.888], [-7.572, -7.824, 18.168], [-12.138, -6.949, 18.049], [-10.604, -11.461, 18.203], [-7.957, -10.649, 17.925], [-5.4, -9.543, 18.134], [-11.115, -14.261, 17.95], [-8.533, -13.27, 18.267], [-5.97, -12.523, 17.982], [-11.559, -16.978, 18.143], [-9.052, -16.025, 18.068], [-6.389, -15.177, 18.183], [-9.476, -5.981, 18.129], [-6.856, -17.865, 18.135], [-9.112, -7.334, 20.585], [-6.519, -6.411, 20.585], [-11.187, -5.488, 20.585], [-9.631, -10.104, 20.585], [-7.038, -9.18, 20.585], [-11.706, -8.257, 20.585], [-10.15, -12.873, 20.585], [-7.556, -11.95, 20.585], [-12.224, -11.027, 20.585], [-10.668, -15.643, 20.585], [-8.075, -14.72, 20.585], [-5.482, -13.796, 20.585], [-8.594, -17.489, 20.585], [-6.0, -16.566, 20.585], [-10.15, -8.565, 22.898], [-7.556, -7.642, 22.898], [-12.224, -6.719, 22.898], [-10.668, -11.335, 22.898], [-8.075, -10.411, 22.898], [-5.482, -9.488, 22.898], [-11.187, -14.104, 22.898], [-8.594, -13.181, 22.898], [-6.0, -12.258, 22.898], [-11.706, -16.874, 22.898], [-9.112, -15.95, 22.898], [-6.519, -15.027, 22.898], [-9.631, -5.795, 22.898], [-7.038, -17.797, 22.898]]}, "notes_on_the_results": {"warnings": ["The ceramic's top, from which the height is taken, is at its highest F, and 0.31 Å above the bare face's. Of the atoms in its outer 1 Å, 5 of 9 F have risen by 0.11 to 0.34 Å, 1 of 1 Li has risen by 0.16 Å and 3 of 9 F have sunk by 0.23 to 0.84 Å. The rest have kept their heights within 0.1 Å."]}, "run_times": ["search of a film's placings with PET-MAD (128 atoms): 111 s on 16 vCPUs (AMD EPYC).", "r²SCAN+rVV10 relaxation of a slab, 5 runs (56 to 128 atoms): 33 to 540 s each on 16 vCPUs (AMD EPYC).", "r²SCAN+rVV10 levels of a slab (128 atoms): 138 s on 16 vCPUs (AMD EPYC)."]}